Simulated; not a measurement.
{"stack_from_the_bottom_up": "Ir(111) | about 15 O atoms per nm² | Ir(111)", "subject": "The electrical resistance and the adhesion of a join that holds foreign atoms, such as an etch, a precursor or the air leaves, as at the floor of a via in a chip's wiring.", "series": ["Conductors on both sides of about 15 O atoms per nm² (what changes is the conductor)", "O between two crystals of Ir(111) (what changes is its amount)"], "method": {"structure": "Plane-wave PAW r²SCAN in our DFT code, at 0 K, with a smooth cutoff centred on 570 eV and no spin–orbit coupling. The slab has 96 atoms and 58 Å², with vacuum beyond it and a dipole correction. Its crystals share one plane lattice, at which each bulk was relaxed along the normal. Each lead's outer planes keep that bulk's spacing, and the upper ones move as one block. The rest was relaxed with 12 k-points in the plane and 0.2 eV of Gaussian smearing, without spin.", "search": "The learned potentials PET-MAD-XS and PET-MAD proposed forms, in 2,205 relaxations and short anneals. Those varied each crystal's translation and twin, the foreign atoms' places, and the number of each lead's atoms at its face (by whole formula units), which come from or go to its bulk. The first, independent searches ended 0.00, 0.03, 0.21 and 0.25 J/m² over PET-MAD's lowest, and others went on from their forms, so a lower one may well exist. r²SCAN relaxed 14 forms, and the lowest that kept both leads' crystals whole is given, whose start PET-MAD had put 0.03 J/m² over its own. The faces, their orientation and the repeat were chosen, and the foreign atoms were kept at the join and from forming a gas's molecules, so their loss wasn't tried.", "resistance": "Landauer transmission at zero bias between two semi-infinite perfect crystals, from plane-wave PAW DFT in our DFT code, in r²SCAN, PBEsol, LAK (the meta-GGA of Lebeda, Aschebrock and Kümmel) and PBEsol+SOC (with spin–orbit coupling), all on one structure. The junction's potential comes from a slab of 186 atoms, with about 15 Å or more of each crystal, k-points that span 38 Å or more, a Gaussian smearing of 0.1 eV and no search for lower electronic states. Each crystal's potential comes from a bulk run of its own. The plane waves fade out smoothly around 570 eV in r²SCAN, 510 eV in PBEsol, 570 eV in LAK and 510 eV in PBEsol+SOC. The conductance per area, G, is averaged over the electrons' energies at 300 K, with the atoms at rest, and is summed over 100 inequivalent k-points in r²SCAN, on a fixed mesh of 14×14. With G₁ and G₂ the perfect crystals' ballistic conductances, the specific resistance is 1/G − (1/G₁ + 1/G₂)/2, a formula that takes the arriving electrons' directions to be randomised. 1 fΩ m² is 10⁻¹⁵ Ω m².", "adhesion": "The work of separation is the least that was found for a cut at the join, with the foreign atoms free to take any place on either face, so a fast crack may need more. The leads' atoms only relax after each such move, though that can rebuild a face. None comes from or goes to the bulk on parting, so the faces keep any vacancies of the join. The potentials relaxed 1,303 partings, and r²SCAN their best 5. Those came from two independent searches, whose works differed by 0.11 J/m² (5.2%). They tried other places for the foreign atoms only in cuts that ran among them or within about a plane of the nearest, though then from any depth, and only relaxed the other cuts. Each half keeps the stack's plane lattice, and was shaken and relaxed by r²SCAN, with no other search for reconstructions. The energies are single points with 28 k-points and 0.15 eV of smearing, extrapolated to none, each with a search for lower electronic states, which tries other magnetic orders in r²SCAN only. PBEsol and RPBE use r²SCAN's structures, scaled evenly to their own mean volume of the two leads."}, "checks_and_errors": {"resistance": "This method missed its lab check. On sharp joins of 27 pairs of elemental metals, the main method differed from the resistances measured in cold, mostly sputtered multilayers by a factor of 1.8 on average, with 16 too high, and several off by over threefold. A magnet counted by a quarter of the sum of its two spins' resistances. Without the 4 pairs that mix most in those samples the mean factor was 1.6. Where two pairs' measurements differ by over 75%, it ordered them rightly 83% of the time. Through a layer of h-BN it was many orders of magnitude under the one measurement, whose transferred sheet may not have been in clean contact. We found no usable measurement for a conducting liner, a residue or a compound's join. As a second code, SIESTA with TBtrans repeated 88 of our smaller junctions in PBEsol, on the same structures and by the same formula. Of those, 53 had a liner or residue, and 81 were drawn at random. It gave no result on 2 more. It hadn't finished 2 more. Our DFT code's whole resistance differed from SIESTA's by a median 1.9%, and by at most 17%.", "adhesion": "Works of adhesion missed our lab check, on 12 similar pairs, nearly all with Cu. Clean cells at 0 K differed from the measurements, most of which were made hot, by 99% of their size on average (10 too high).", "our_tests_of_these_stacks": "In 12 stacks, longer leads with refined k-points moved the resistance by under 4%, but by 9% through graphene. In eight, denser k-points moved the work by under 1%. The structure is far less sure. Nearly tied forms have differed twofold in resistance. In ten such joins a repeat of 1.6 to 2 times the area, with nearly the same amount, changed the resistance by a median 11% and by up to 33%. It changed the work by a median 11% and by up to 43%, except that the weakest join's doubled. Those changes include any misses of the searches. In 12 drawn at random, a search of twice the effort from another seed ended over 0.01 J/m² lower twice and higher twice, by up to 0.09 J/m² (about 4% of a typical work). ", "limits": "A join with foreign atoms is in the lowest form that was found with the conductors' faces free to rearrange, and not as a process would leave it. Leads of one conductor are aligned or twinned, so their clean join has no ordinary grain boundary and little or no resistance, whereas two conductors' has its own. The repeat is too small for wide islands. Semilocal functionals can make an oxide or a halide conduct too well."}, "layers_in_r²SCAN": {"lower Ir": {"crystal": "fcc", "surface_cells": 9, "principal_strains_in_the_plane_percent": [0.0, 0.0], "strain_along_the_normal_percent": 0.0}, "O": {"atoms": {"O": 9}, "atoms_per_nm2": 15.6, "range_of_their_heights_A": 0.0}, "upper Ir": {"crystal": "fcc", "surface_cells": 9, "principal_strains_in_the_plane_percent": [0.0, 0.0], "strain_along_the_normal_percent": 0.0, "least_angle_between_its_closest_rows_and_those_of_the_crystal_below_deg": 0, "orientation": "the lower lead's, turned by 180° about the normal"}, "the_conductor's_atoms_at_the_join_beyond_two_perfect_faces": -3}, "resistance": {"by_method": {"r²SCAN": {"specific_resistance_fOhm_m2": 0.779, "conductance_per_fOhm_m2": 0.7654, "perfect_crystal's_ballistic_conductance_per_fOhm_m2": 1.9, "percent_of_channels_reflected": 59.6, "change_in_the_resistance_on_every_other_k_point_percent": 3.7}, "PBEsol": {"specific_resistance_fOhm_m2": 0.699, "conductance_per_fOhm_m2": 0.8154, "perfect_crystal's_ballistic_conductance_per_fOhm_m2": 1.9, "percent_of_channels_reflected": 57.0, "change_in_the_resistance_on_every_other_k_point_percent": 2.9}, "LAK": {"specific_resistance_fOhm_m2": 0.881, "conductance_per_fOhm_m2": 0.7052, "perfect_crystal's_ballistic_conductance_per_fOhm_m2": 1.86, "percent_of_channels_reflected": 62.1, "change_in_the_resistance_on_every_other_k_point_percent": 2.1}, "PBEsol+SOC": {"specific_resistance_fOhm_m2": 0.807, "conductance_per_fOhm_m2": 0.7357, "perfect_crystal's_ballistic_conductance_per_fOhm_m2": 1.81, "percent_of_channels_reflected": 59.4, "change_in_the_resistance_on_every_other_k_point_percent": -0.1}}, "range_across_methods_as_percent_of_their_mean": 23.0, "what_it_adds_to_a_via_of_10_by_10_nm_in_r²SCAN_ohm": 7.79}, "adhesion": {"the weakest cut": {"work_of_separation_J_m2": {"r²SCAN": 2.17, "PBEsol": 2.05, "RPBE": 0.98}, "O_atoms_on_each_half": {"lower": 4, "upper": 5}, "outer_layers_of_each_relaxed_half_ending_at_its_face": {"lower": "9 Ir / 7 Ir / 4 O", "upper": "9 Ir / 8 Ir / 5 O"}, "work_functions_of_the_parted_faces_in_r²SCAN_eV": {"lower half": 6.24, "upper half": 6.29}}}, "other_low_forms": [{"r²SCAN_energy_over_the_given_form_J_m2": 0.002, "the_conductor's_atoms_at_the_join_beyond_two_perfect_faces": 0, "r²SCAN_specific_resistance_fOhm_m2": 0.287}, {"r²SCAN_energy_over_the_given_form_J_m2": 0.085, "r²SCAN_specific_resistance_fOhm_m2": 0.907}], "with_copper_for_comparison": {"Cu(111) | about 15 O atoms per nm² | Cu(111)": {"specific_resistance_fOhm_m2": {"r²SCAN": 2.24, "PBEsol": 2.09, "LAK": 2.35}, "work_of_separation_J_m2": {"r²SCAN": 0.81, "PBEsol": 0.86}, "notes": ["On parting, 12 Cu of the leads moved by over 1 Å (up to 3.9), and the work includes whatever that rebuilding gains."]}}, "bonds_and_charges_in_r²SCAN": {"O": {"its_atoms": {"O": {"atoms": 9, "mean_bader_charge_e": -0.84}}, "their_neighbours": {"O-O": {"shortest_A": 2.66}, "O-Ir": {"shortest_A": 1.98, "within_2.48_A": {"for_each_atom": 3.0, "mean_A": 2.01}}}, "the_leads'_atoms_that_it_touches_beyond_that_range": {"Ir": {"atoms": 15, "mean_bader_charge_e": 0.53}}}, "the leads' deeper relaxed planes": {"lower Ir": {"Ir": {"atoms": 18, "mean_bader_charge_e": -0.02}}, "upper Ir": {"Ir": {"atoms": 18, "mean_bader_charge_e": 0.0}}}, "net_bader_charge_e_per_nm2": {"O": -13.2}}, "notes": ["From the bottom up, the repeat's layers of atoms around the O are 9 Ir / 6 Ir / 9 O / 9 Ir / 9 Ir, with 2.1, 1.3, 2.0 and 2.2 Å between their mean heights. One plane there is crossed by no bond of under 3.13 Å between the leads' atoms.", "On parting, 1 Ir of the leads moved by over 1 Å (up to 3.6), and the work includes whatever that rebuilding gains."], "structure": {"about": "The relaxed slab. Its first 18 atoms and its next 18 are perfect crystal, which the lower and the upper lead continue.", "cell_A": [[8.1564, 0.0, 0.0], [-4.0782, 7.0637, 0.0], [0.0, 0.0, 35.0]], "atoms_A": [["Ir", 2.719, 3.139, 8.72], ["Ir", 1.359, 5.494, 8.72], ["Ir", 4.078, 0.785, 8.72], ["Ir", 5.438, 3.139, 8.72], ["Ir", 4.078, 5.494, 8.72], ["Ir", 6.797, 0.785, 8.72], ["Ir", 0.0, 3.139, 8.72], ["Ir", -1.359, 5.494, 8.72], ["Ir", 1.359, 0.785, 8.72], ["Ir", 1.359, 3.924, 6.5], ["Ir", 0.0, 6.279, 6.5], ["Ir", 2.719, 1.57, 6.5], ["Ir", 4.078, 3.924, 6.5], ["Ir", 2.719, 6.279, 6.5], ["Ir", 5.438, 1.57, 6.5], ["Ir", -1.359, 3.924, 6.5], ["Ir", -2.719, 6.279, 6.5], ["Ir", 0.0, 1.57, 6.5], ["Ir", 0.005, 4.712, 25.144], ["Ir", 1.364, 2.357, 25.144], ["Ir", 2.724, 0.003, 25.144], ["Ir", -2.714, 4.712, 25.144], ["Ir", -1.355, 2.357, 25.144], ["Ir", 0.005, 0.003, 25.144], ["Ir", 2.724, 4.712, 25.144], ["Ir", 4.083, 2.357, 25.144], ["Ir", 5.442, 0.003, 25.144], ["Ir", -1.355, 5.497, 27.364], ["Ir", 0.005, 3.142, 27.364], ["Ir", 1.364, 0.788, 27.364], ["Ir", 4.083, 5.497, 27.364], ["Ir", 5.442, 3.142, 27.364], ["Ir", 6.802, 0.788, 27.364], ["Ir", 1.364, 5.497, 27.364], ["Ir", 2.724, 3.142, 27.364], ["Ir", 4.083, 0.788, 27.364], ["Ir", 6.796, 0.784, 15.298], ["Ir", 4.077, 5.494, 15.298], ["Ir", 2.718, 3.139, 15.298], ["Ir", -0.001, 3.139, 15.298], ["Ir", 4.077, 0.785, 15.298], ["Ir", 5.437, 1.574, 13.157], ["Ir", 4.081, 3.921, 13.157], ["Ir", 2.714, 6.276, 13.156], ["Ir", 0.003, 1.567, 13.157], ["Ir", -1.364, 3.922, 13.156], ["Ir", -2.72, 6.283, 13.157], ["Ir", 2.714, 1.567, 13.156], ["Ir", 1.359, 3.928, 13.157], ["Ir", 0.003, 6.276, 13.157], ["Ir", 4.067, 2.348, 10.912], ["Ir", 2.727, 4.705, 10.913], ["Ir", 5.438, 0.009, 10.913], ["Ir", -1.351, 2.35, 10.913], ["Ir", -2.719, 4.718, 10.913], ["Ir", 8.145, -0.007, 10.912], ["Ir", 1.36, 2.364, 10.913], ["Ir", -0.011, 4.703, 10.912], ["Ir", 2.727, -0.004, 10.913], ["Ir", 4.085, 2.358, 18.528], ["Ir", 5.439, -0.005, 18.528], ["Ir", 2.715, 4.713, 18.528], ["Ir", 1.361, 2.349, 18.528], ["Ir", 2.715, 0.004, 18.528], ["Ir", 0.007, 4.713, 18.528], ["Ir", -1.363, 2.358, 18.528], ["Ir", 0.007, 0.004, 18.528], ["Ir", -2.717, 4.704, 18.528], ["Ir", 2.72, 3.14, 20.718], ["Ir", 4.079, 0.785, 20.718], ["Ir", 1.361, 5.495, 20.687], ["Ir", 0.001, 3.139, 20.718], ["Ir", 1.361, 0.785, 20.687], ["Ir", -1.359, 5.495, 20.718], ["Ir", 5.439, 3.14, 20.687], ["Ir", 6.798, 0.786, 20.718], ["Ir", 4.079, 5.494, 20.718], ["Ir", 1.362, 3.924, 22.943], ["Ir", 2.724, 1.573, 22.944], ["Ir", 0.002, 6.281, 22.943], ["Ir", -1.354, 3.927, 22.944], ["Ir", 0.001, 1.572, 22.943], ["Ir", -2.716, 6.279, 22.943], ["Ir", 4.08, 3.927, 22.943], ["Ir", 5.441, 1.57, 22.943], ["Ir", 2.724, 6.282, 22.944], ["O", 1.358, 7.03, 16.552], ["O", 1.358, 2.321, 16.552], ["O", 0.027, 0.015, 16.553], ["O", 5.436, 4.676, 16.552], ["O", 6.767, 2.37, 16.552], ["O", 2.689, 4.725, 16.552], ["O", 0.026, 4.724, 16.553], ["O", 4.105, 2.37, 16.553], ["O", 2.689, 0.016, 16.552], ["Ir", -1.36, 5.493, 15.298]]}, "run_times": ["r²SCAN relaxation of a bulk crystal, in our DFT code (1 atoms): 6 s on 8 vCPUs (AMD EPYC).", "r²SCAN relaxation of the bulk crystals on their common plane lattice, in our DFT code (1 atoms): 10 s on 8 vCPUs (AMD EPYC).", "search for the stack's forms with the learned potentials PET-MAD-XS and PET-MAD, 7 runs (96 to 97 atoms): 720 to 3,424 s each on 16 vCPUs (AMD EPYC, Intel Xeon).", "r²SCAN relaxation of the stack, in our DFT code, 14 runs (95 to 99 atoms): 21 to 32 s each on one H200.", "r²SCAN single point of a strained bulk crystal, in our DFT code (1 atoms): 11 s on 8 vCPUs (AMD EPYC).", "r²SCAN single point, in our DFT code, 5 runs (47 to 99 atoms): 32 to 69 s each on one H200.", "search for the weakest cut with the learned potentials PET-MAD-XS and PET-MAD, 2 runs (96 atoms): 333 to 341 s each on 16 vCPUs (Intel Xeon).", "r²SCAN relaxation of one of the parted halves, in our DFT code, 10 runs (46 to 50 atoms): 10 to 21 s each on one H200.", "PBEsol relaxation of a bulk crystal, in our DFT code (1 atoms): 5 s on 8 vCPUs (AMD EPYC).", "PBEsol single point, in our DFT code, 3 runs (47 to 96 atoms): 17 to 31 s each on one H200.", "RPBE relaxation of a bulk crystal, in our DFT code (1 atoms): 5 s on 8 vCPUs (AMD EPYC).", "RPBE single point, in our DFT code, 3 runs (47 to 96 atoms): 18 to 36 s each on one H200.", "r²SCAN transmission in our DFT code, 3 runs (186 to 189 atoms): 99 to 103 s each on one H200.", "PBEsol transmission in our DFT code (186 atoms): 80 s on one H200.", "LAK transmission in our DFT code (186 atoms): 108 s on one H200.", "PBEsol+SOC transmission in our DFT code (186 atoms): 403 s on one H200."]}